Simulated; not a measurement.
{"formula": "Sr2Pd2In", "space_group": "C2/c", "property": "Bader charges", "method": {"name": "r²SCAN, with Bader's analysis of the density", "program": "our DFT code", "known_error": "In our tests on over 100 crystals, our DFT code's and VASP's mean charges of an element differed by 0.01 e in the median, and by about 0.3 e at most, in perchlorates, where our DFT code's match a calculation with all the electrons."}, "notes": ["A Bader charge is not an oxidation state: in a salt it's usually smaller, and in an alloy it also counts how the atoms share the space.", "Our own script averages the atoms' charges, and gives any maximum of the density on a bond between two like atoms of a non-metal or metalloid to those atoms.", "Electrons between the atoms, as in an electride, count as an atom's unless the density has a maximum there."], "caution": "The crystal's structure or ground state is in some doubt; see the notes after the results.", "structure": {"cell": {"a": 10.467, "b": 6.049, "c": 8.356, "beta": 103.71}, "sites": [["Sr", "8f", 0.1483, 0.1409, 0.1473], ["Pd", "8f", 0.1338, 0.3635, 0.503], ["In", "4e", 0, 0.6332, 0.25]], "relaxed_in": "r²SCAN", "starting_structure": "a measured one from the Crystallography Open Database"}, "values": {"mean_charges_e": {"Sr": 1.32, "Pd": -1.13, "In": -0.37}, "mean_basin_volumes_Å3": {"Sr": 20.4, "Pd": 28.7, "In": 30.2}}, "ground_state": {"method": "r²SCAN", "program": "our DFT code", "energy_above_hull_meV_per_atom": 0, "magnetic_order": "none"}, "notes_on_the_results": {"notes": ["The remaining notes are on the crystal's structure and ground state.", "Learned potentials relaxed some other structures of this formula and put them higher, and DFT didn't calculate them, so one may still be lower."]}, "run_times": {"this_property": ["Our DFT code, r²SCAN single point with Bader charges (10 atoms, 320 k-points): 7 s on 16 vCPUs (AMD EPYC)."]}}